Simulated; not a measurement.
{"title": "H₂O breaking the last Si–Si back bond of (*Si)SiI₃, on Si(111), with one H on each top Si atom", "sort": "cleavage of the last back bond", "process": "chemical etching, by neutral molecules or atoms in a vacuum, with no ions, light or solvent", "equation": "(*Si)SiI₃ + H₂O(g) → *SiH + SiI₃(OH)(g)", "notation": "A star marks an atom that is bound to the rest of the solid, a dot a dangling bond, and (g) one molecule or atom in the gas.", "surface": "Si(111), with one H on each top Si atom. In place of one H, a further Si atom with I, I and I was bound to the surface.", "molecules": ["H₂O, water"], "series": [{"series": "A molecule breaks one of a surface atom's bonds (the proton's relay: none; the surface: Si(111), with one H on each top Si atom; the site: 1; the bond: to *Si (a back bond); the atom's end groups: I₃; the atom's bonds to the solid: 1; the added atom: Si)", "what_changes": "the etchant", "here": "H₂O"}, {"series": "A molecule breaks one of a surface atom's bonds (the etchant: H₂O; the proton's relay: none; the surface: Si(111), with one H on each top Si atom; the site: 1; the bond: to *Si (a back bond); the atom's bonds to the solid: 1; the added atom: Si)", "what_changes": "the atom's end groups", "here": "I₃"}], "method": {"slab": "The slab was cut from the bulk crystal, with 3 bilayers and an H-capped back. The lowest bilayer and its H are held. For this record DFT relaxed all but the 27 held atoms of the slab's 75 (Si₅₅H₁₇I₃), in a periodic cell of 11.53 by 11.53 Å at 120° (1.15 nm²) that is 27.5 Å high. The cell's sides and the held atoms' places were set beforehand, with our DFT code, another plane-wave PAW code.", "dft": "Plane-wave PAW DFT in VASP 6.6.1, with a cutoff of 500 eV, a 2×2 mesh of k-points shifted from Γ by 0.5 and 0.5 of a step, Gaussian smearing of 0.01 eV and a dipole correction. Each gas is one molecule in a box, at the same cutoff. The PAW datasets are VASP's H_GW, I, O_GW_new and Si, whose projectors are applied in real space on slabs. Structures were converged on r²SCAN+rVV10's own forces, to 0.03 eV/Å unless a doubt says otherwise, by our optimiser, in which a learned potential only chooses the next point. Each energy is then a single point from a fresh start, with its total moment held at a whole number. Where a closed shell on a slab had orbitals that polarise easily, or a narrow gap, a start with opposed moments was tried too, and a triplet if that won, if the gap was narrow or, in r²SCAN+rVV10, if one atom had filled and empty levels close together. A molecule with a small gap was tried at other total moments. Other methods began from r²SCAN+rVV10's moments, and on a slab kept an open shell's total. The lowest state is given, and that search can miss a lower one. The values in HSE06-D3(BJ), rev-vdW-DF2 and RPBE are such single points on r²SCAN+rVV10's structures, and not those methods' own minima or saddles. RPBE has no dispersion term, so can put a state that dispersion binds, as it does a large adsorbed molecule, far too high. Short launches in RPBE start each run, seed its spins, and print the charges of r²SCAN+rVV10's orbitals, which they then hold still. Their energies and forces, of which VASP can warn, aren't used. HSE06's exact exchange is on VASP's coarser grid (PRECFOCK = Fast), which by an estimate puts about 1% of such cases off by 0.02 to 0.05 eV, or over 10% of a small value.", "search": "Paths were searched with the potential PET-MAD (PET-MAD-S 1.6, learned from r²SCAN without spin), with D3(BJ) added. From 1 choice of reacting atoms it relaxed 109 poses with the bonds half made, tried to climb from 15 of them to saddles, and drove the bonds from 10 other starts, and found 9 paths, repeats included. 3 of the lowest paths were then tried in DFT. The record gives one that runs downhill from the gas if there is one, and otherwise the lowest, preferring those without side reactions. Each saddle has a negative curvature in DFT, and was followed down on both sides. A lower path, or another reaction altogether, may exist. Any barrier between the gas and the path's start wasn't searched for in DFT. Beside those counts, a second search from 29 new starts, with another learned potential, offered DFT two further paths. The path that is given came from it. The lowest product was also sought by a second search, from new starts.", "clusters": "A value “on a cluster” is the slab's in HSE06-D3(BJ), plus the named method's less HSE06-D3(BJ)'s on H11I3OSi5, which is cut from each structure around the reacting atoms, with H on its 9 cut bonds. A gas is its own cluster. Those runs are PySCF's, all-electron and scalar-relativistic (X2C), with density fitting and no counterpoise correction. The functionals are in x2c-TZVPPall with added diffuse functions, and the VV10 and rVV10 terms are evaluated on densities that were converged without them. Whatever the cluster leaves out, such as most of a molecule's binding by dispersion, stays the hybrid's. As a test of the cut, the change from r²SCAN+rVV10 to HSE06-D3(BJ) in the barrier differs by 0.05 eV between cluster and slab, or 3% of that value. In six steps of deposition, ωB97M-V's values on a cluster lay a mean 0.07 eV (6%) from its values on the whole slab in our DFT code, mostly binding more, and 0.19 eV (25%) for one adsorption.", "zero_point_terms": "They are harmonic, from the vibrations of 11 atoms at and around the reacting bonds, with all the others held. DFT's are from central differences of 0.03 Å, which soften the turning of an X–H, so that a free H₂'s or HF's reads up to about 200i cm⁻¹. "}, "known_errors": ["Where 17 saddles from the same search were set against experiments, mostly for small molecules on silicon and metals, r²SCAN+rVV10's energy from the gas was off by 0.38 eV on average (70% of their mean size), and too low in 16. Against seven measured activation energies of eliminations from silanes, halodisilanes and germanes in the gas, r²SCAN+rVV10 with zero-point terms was off by 0.18 eV on average (8%), and missed our mark on the changes between like reactions (0.28 eV off, or about 100% of their mean size). On those molecules ωB97M-V (7%) and CCSD(T) (5%) met our marks. The highest step of one atom's removal didn't predict the measured activation energies of eight whole etches of Si and SiO₂, and missed our mark. Three of those, all by halogens or their atoms, had a stage for which no path to a stable product was found, and the other five were off by 0.8 eV on average (about 80%). These checks, and any counts of repeated searches, are from calculations in our DFT code, another code. The quickest 26 of 28 steps that were searched afresh in both codes had the same sort of outcome, though in one a search found only a part of the path. Their r²SCAN+rVV10 barriers and other energies differed by a mean 0.018 eV (under 2%), and by at most 0.05 eV but for two reaction energies (0.13 and 0.28 eV), whose searches probably found different products. The other 2 weren't compared.", "In a random 44 steps with a whole barrier, a harder search from another seed moved that by a mean 0.04 eV (3%), and lowered no highest saddle by over 0.05 eV, but in two it found only a barrier 0.3 or 0.5 eV (5 or 48%) higher. Of eight with a partial or stray path, it lowered one by 1.05 eV (75% of those barriers' mean). Of 11 with no barrier, it gave a saddle in one. ", "Energies are electronic ones, extrapolated to no smearing, with no zero-point, thermal or entropy terms and no spin–orbit coupling. They hold for this slab and coverage, and the slab's size wasn't varied for this case."], "doubts": ["Some of these results are doubtful; see the notes after them."], "reacting_bonds": {"mechanism_searched": "The reacting Si atom gains OH, and the Si atom from which it parts gains H.", "site_and_mechanism": "directly", "bonds_to_form": ["Si72–O76", "Si46–H77"], "bonds_to_break": ["O76–H77", "Si72–Si46"]}, "outcome": "One saddle was found on the path.", "values": [{"quantity": "barrier", "definition": "The energy of the saddle less that of the adsorbed complex. The path itself starts 0.05 eV above the latter, and no barrier between those two was calculated.", "eV": {"r²SCAN+rVV10": 1.84, "HSE06-D3(BJ)": 1.99, "rev-vdW-DF2": 1.81, "RPBE": 1.73, "ωB97M-V on a cluster": 2.04}, "agreement": "The slab's 3 methods with dispersion span 0.18 eV, or 10% of r²SCAN+rVV10's value.", "zero_point_term_to_add_eV": {"r²SCAN+rVV10": -0.04}}, {"quantity": "saddle's energy from the gas", "definition": "The energy of the saddle less that of the reactants apart. It's negative where the saddle lies below the gas's level.", "eV": {"r²SCAN+rVV10": 1.6, "HSE06-D3(BJ)": 1.78, "rev-vdW-DF2": 1.6, "RPBE": 1.77, "ωB97M-V on a cluster": 1.85}, "agreement": "The slab's 3 methods with dispersion agree on the sign, and span 0.18 eV, or 11% of r²SCAN+rVV10's value. RPBE, without dispersion, has the same sign as r²SCAN+rVV10.", "zero_point_term_to_add_eV": {"r²SCAN+rVV10": -0.01}}, {"quantity": "reverse barrier", "definition": "The energy of the saddle less that of the path's end.", "eV": {"r²SCAN+rVV10": 2.55, "HSE06-D3(BJ)": 2.34, "rev-vdW-DF2": 2.33, "RPBE": 2.76, "ωB97M-V on a cluster": 2.67}, "agreement": "The slab's 3 methods with dispersion span 0.22 eV, or 9% of r²SCAN+rVV10's value.", "zero_point_term_to_add_eV": {"r²SCAN+rVV10": -0.01}}, {"quantity": "largest rise", "definition": "Each method's own largest rise from one state to a later one, between the reactants and the products, among the states that it calculated. In r²SCAN+rVV10 it's from the adsorbed complex to the saddle.", "eV": {"r²SCAN+rVV10": 1.84, "HSE06-D3(BJ)": 1.99, "rev-vdW-DF2": 1.81, "RPBE": 1.77, "ωB97M-V on a cluster": 2.04}, "agreement": "The slab's 3 methods with dispersion span 0.18 eV, or 10% of r²SCAN+rVV10's value.", "zero_point_term_to_add_eV": {"r²SCAN+rVV10": -0.04}}, {"quantity": "adsorption energy", "definition": "The energy of the adsorbed complex less that of the reactants apart. It's negative where the gas binds, before it reacts. Only places near the reacting sites were searched.", "eV": {"r²SCAN+rVV10": -0.23, "HSE06-D3(BJ)": -0.21, "rev-vdW-DF2": -0.21, "RPBE": 0.04, "ωB97M-V on a cluster": -0.19}, "agreement": "The slab's 3 methods with dispersion agree on the sign, and span 0.02 eV, or 9% of r²SCAN+rVV10's value. RPBE, without dispersion, has the opposite sign to r²SCAN+rVV10.", "zero_point_term_to_add_eV": {"r²SCAN+rVV10": 0.03}}, {"quantity": "reaction energy", "definition": "The energy of the products apart less that of the reactants apart. It's negative where the step releases energy. The surface after was relaxed from this path's end, and may not be in its lowest form.", "eV": {"r²SCAN+rVV10": -0.56, "HSE06-D3(BJ)": 0.03, "rev-vdW-DF2": -0.31, "RPBE": -1.19, "ωB97M-V on a cluster": -0.29}, "agreement": "The slab's 3 methods with dispersion lie on both sides of zero, and span 0.59 eV, or 105% of r²SCAN+rVV10's value. RPBE, without dispersion, has the same sign as r²SCAN+rVV10.", "zero_point_term_to_add_eV": {"r²SCAN+rVV10": -0.01}}, {"quantity": "reaction energy before anything leaves", "definition": "The energy of the path's end less that of the reactants apart.", "eV": {"r²SCAN+rVV10": -0.94, "HSE06-D3(BJ)": -0.56, "rev-vdW-DF2": -0.73, "RPBE": -1.0, "ωB97M-V on a cluster": -0.83}, "agreement": "The slab's 3 methods with dispersion agree on the sign, and span 0.38 eV, or 40% of r²SCAN+rVV10's value. RPBE, without dispersion, has the same sign as r²SCAN+rVV10.", "zero_point_term_to_add_eV": {"r²SCAN+rVV10": 0.0}}, {"quantity": "desorption energy of what leaves", "definition": "The energy of the products apart less that of the path's end. It includes the surface's relaxation afterwards, and no barrier to it was searched for.", "eV": {"r²SCAN+rVV10": 0.38, "HSE06-D3(BJ)": 0.59, "rev-vdW-DF2": 0.43, "RPBE": -0.2, "ωB97M-V on a cluster": 0.53}, "agreement": "The slab's 3 methods with dispersion agree on the sign, and span 0.21 eV, or 55% of r²SCAN+rVV10's value. RPBE, without dispersion, has the opposite sign to r²SCAN+rVV10.", "zero_point_term_to_add_eV": {"r²SCAN+rVV10": -0.01}}], "rate_constants": {"about": "log₁₀ of rates in s⁻¹ over one saddle at one site, by harmonic transition-state theory. Each takes its method's energies, and r²SCAN+rVV10's quantum vibrations of the atoms that the zero-point terms cover, with those under 50 cm⁻¹ raised to that. The spread is that of the methods with dispersion. It isn't the whole error, since tunnelling, other paths, anharmonic motion and the other atoms' entropy are left out. None is given where a barrier is too low for the theory, or from a molecule that the method binds by under 3kT. They haven't been checked against measurements, and aren't rates of growth or etching.", "tables": [{"of": "From the gas over the saddle. It's for a free site and an ideal gas at 1 Torr, and holds while adsorbed molecules mostly desorb again. None is given where they would mostly fill the site.", "rates": [{"celsius": 25, "log10_per_second": {"r²SCAN+rVV10": -24.5, "HSE06-D3(BJ)": -27.5, "rev-vdW-DF2": -24.4, "RPBE": -27.2, "ωB97M-V on a cluster": -28.6}, "spread_in_decades": 4.2}, {"celsius": 250, "log10_per_second": {"r²SCAN+rVV10": -13.0, "HSE06-D3(BJ)": -14.7, "rev-vdW-DF2": -13.0, "RPBE": -14.6, "ωB97M-V on a cluster": -15.4}, "spread_in_decades": 2.4}, {"celsius": 600, "log10_per_second": {"r²SCAN+rVV10": -6.8, "HSE06-D3(BJ)": -7.8, "rev-vdW-DF2": -6.7, "RPBE": -7.7, "ωB97M-V on a cluster": -8.2}, "spread_in_decades": 1.5}]}, {"of": "From the adsorbed complex over the saddle. The molecule can desorb instead, so this doesn't rank gases by how readily they react.", "rates": [{"celsius": 25, "log10_per_second": {"r²SCAN+rVV10": -19.4, "HSE06-D3(BJ)": -22.1, "rev-vdW-DF2": -19.0, "RPBE": null, "ωB97M-V on a cluster": -22.8}, "spread_in_decades": 3.8}, {"celsius": 250, "log10_per_second": {"r²SCAN+rVV10": -6.7, "HSE06-D3(BJ)": -8.2, "rev-vdW-DF2": -6.5, "RPBE": null, "ωB97M-V on a cluster": -8.7}, "spread_in_decades": 2.2}]}, {"of": "Backwards from the path's end over the saddle. The molecule can desorb instead, so this doesn't rank gases by how readily they react.", "rates": [{"celsius": 25, "log10_per_second": {"r²SCAN+rVV10": -30.1, "HSE06-D3(BJ)": -26.7, "rev-vdW-DF2": -26.4, "RPBE": null, "ωB97M-V on a cluster": -32.2}, "spread_in_decades": 5.8}, {"celsius": 250, "log10_per_second": {"r²SCAN+rVV10": -11.5, "HSE06-D3(BJ)": -9.6, "rev-vdW-DF2": -9.4, "RPBE": null, "ωB97M-V on a cluster": -12.8}, "spread_in_decades": 3.4}, {"celsius": 600, "log10_per_second": {"r²SCAN+rVV10": -1.7, "HSE06-D3(BJ)": -0.5, "rev-vdW-DF2": -0.4, "RPBE": null, "ωB97M-V on a cluster": -2.4}, "spread_in_decades": 2.0}]}]}, "notes": ["A separate search over sites and conformers found no product of this equation alone that lies more than 0.05 eV below this path's."], "states": {"about": "All of these are r²SCAN+rVV10's, unless a key names another method. An atom's number is its place in the cell, and a bonded neighbour is any atom within about 1.3 times the sum of the covalent radii, which at a saddle can be a mere contact. Energies count from the surface before the step, with any arriving gas far away. An imaginary wavenumber is from DFT's curvature along a direction that the optimiser's model gave, so its size is roughly a lower limit. Stiff vibrations are the harmonic ones above 1300 cm⁻¹, of the atoms around the reacting bonds alone. A slab's gap and edges are those of the whole thin slab at its k-points, surface states and underside included, so they aren't the material's own. Those points omit Γ, so they can overstate even the slab's gap, and serve only to compare states. Where a molecule has no bound empty level, its LUMO is a state of its box. The dipole is the whole cell's, and is positive where its positive end is on top. Bader's charges are left out where their basins were doubtful, and on a slab with covalent bonds between like atoms, where their signs can mislead. Hirshfeld's are on another scale, and are usually several times smaller. ", "in_order": [{"state": "the surface before the step", "is": "a minimum", "lengths_Å": {"Si72–Si46": 2.38}, "bonded_neighbours_Å": {"Si46": "Si43 2.36, Si45 2.36, Si37 2.36, Si72 2.38", "Si72": "Si46 2.38, I75 2.46, I74 2.46, I73 2.46"}, "hirshfeld_charges_e": {"Si46": 0.0, "Si72": 0.15}, "gap_eV": {"r²SCAN+rVV10": 1.43, "HSE06-D3(BJ)": 1.85}, "band_edges_from_the_vacuum_eV": {"r²SCAN+rVV10": {"highest_filled": -5.29, "lowest_empty": -3.86}, "HSE06-D3(BJ)": {"highest_filled": -5.55, "lowest_empty": -3.69}}, "dipole_e_Å": -0.14}, {"state": "the arriving gas", "is": "a molecule of H₂O", "lengths_Å": {"O76–H77": 0.96}, "stiff_vibrations_per_cm": [1629, 3778, 3882], "bonded_neighbours_Å": {"O76": "H77 0.96, H78 0.96", "H77": "O76 0.96"}, "hirshfeld_charges_e": {"O76": -0.31, "H77": 0.15}, "homo_lumo_gap_eV": {"r²SCAN+rVV10": 7.19, "HSE06-D3(BJ)": 7.95}}, {"state": "the adsorbed complex", "is": "a minimum off the path, the lowest that was found with the gas whole, which may lie at another site", "energy_eV": -0.23, "lengths_Å": {"O76–H77": 0.96, "H78–I73": 2.94, "H77–I75": 3.09}, "stiff_vibrations_per_cm": [1632, 3731, 3818], "bonded_neighbours_Å": {"I73": "Si72 2.47", "I75": "Si72 2.47", "O76": "H77 0.96, H78 0.96", "H77": "O76 0.96", "H78": "O76 0.96"}, "hirshfeld_charges_e": {"I73": 0.01, "I75": 0.01, "O76": -0.29, "H77": 0.12, "H78": 0.11}, "gap_eV": {"r²SCAN+rVV10": 1.43, "HSE06-D3(BJ)": 1.85}, "dipole_e_Å": -0.1}, {"state": "the path's start", "is": "a minimum", "energy_eV": -0.19, "lengths_Å": {"Si72–O76": 4.51, "Si46–H77": 5.18, "O76–H77": 0.96, "Si72–Si46": 2.41}}, {"state": "the saddle", "is": "a saddle", "energy_eV": 1.6, "lengths_Å": {"Si72–O76": 1.79, "Si46–H77": 2.06, "O76–H77": 1.04, "Si72–Si46": 3.24}, "angles_deg": {"H77–O76–Si72": 100, "Si46–Si72–O76": 66, "O76–H77–Si46": 148, "Si72–Si46–H77": 43}, "imaginary_wavenumber_per_cm": 304, "stiff_vibrations_per_cm": [2412, 3488], "bonded_neighbours_Å": {"Si46": "Si45 2.36, Si37 2.37, Si43 2.37", "Si72": "O76 1.79, I74 2.43, I75 2.43, I73 2.51", "O76": "H78 0.98, H77 1.04, Si72 1.79", "H77": "O76 1.04"}, "hirshfeld_charges_e": {"Si46": -0.08, "Si72": 0.25, "O76": -0.13, "H77": 0.09}, "gap_eV": {"r²SCAN+rVV10": 1.34, "HSE06-D3(BJ)": 1.77}, "dipole_e_Å": 0.13}, {"state": "the path's end", "is": "a minimum", "energy_eV": -0.94, "lengths_Å": {"Si72–O76": 1.62, "Si46–H77": 1.49, "O76–H77": 2.82, "Si72–Si46": 4.54}, "stiff_vibrations_per_cm": [2185, 3664], "bonded_neighbours_Å": {"Si46": "H77 1.49, Si45 2.34, Si37 2.34, Si43 2.35", "Si72": "O76 1.62, I75 2.43, I73 2.44, I74 2.44", "O76": "H78 0.97, Si72 1.62", "H77": "Si46 1.49"}, "hirshfeld_charges_e": {"Si46": 0.06, "Si72": 0.28, "O76": -0.28, "H77": -0.08}, "gap_eV": {"r²SCAN+rVV10": 1.43, "HSE06-D3(BJ)": 1.85}, "dipole_e_Å": -0.11}, {"state": "the surface after the step", "is": "a minimum", "lengths_Å": {"Si46–H77": 1.5}, "stiff_vibrations_per_cm": [2144], "bonded_neighbours_Å": {"Si46": "H77 1.50, Si45 2.35, Si37 2.35, Si43 2.35", "H77": "Si46 1.50"}, "hirshfeld_charges_e": {"Si46": 0.06, "H77": -0.07}, "gap_eV": {"r²SCAN+rVV10": 1.43, "HSE06-D3(BJ)": 1.85}, "band_edges_from_the_vacuum_eV": {"r²SCAN+rVV10": {"highest_filled": -5.05, "lowest_empty": -3.62}, "HSE06-D3(BJ)": {"highest_filled": -5.27, "lowest_empty": -3.42}}, "dipole_e_Å": 0.0}, {"state": "the leaving gas", "is": "a molecule of SiHOI₃", "lengths_Å": {"Si72–O76": 1.63}, "stiff_vibrations_per_cm": [3805], "bonded_neighbours_Å": {"Si72": "O76 1.63, I73 2.42, I75 2.44, I74 2.44", "O76": "H78 0.96, Si72 1.63"}, "hirshfeld_charges_e": {"Si72": 0.28, "O76": -0.29}, "homo_lumo_gap_eV": {"r²SCAN+rVV10": 4.15, "HSE06-D3(BJ)": 4.79}}]}, "structures": {"about": "Positions in Å of the reacting groups and the atoms that hold them, with the vacuum along +z. The minima and saddles are r²SCAN+rVV10's. The slab is periodic in its plane, so two bonded atoms may be printed a cell apart.", "the path's start": "Si37 5.78 5.55 13.83; Si43 1.91 5.55 13.83; Si45 3.84 2.21 13.84; Si46 3.84 4.44 14.63; Si72 3.83 4.44 17.04; I73 5.80 5.56 18.06; I74 1.88 5.57 18.07; I75 3.83 2.20 18.04; O76 3.88 8.91 17.64; H77 3.06 8.44 17.83; H78 4.56 8.26 17.85", "the saddle": "Si37 5.73 5.51 13.80; Si43 1.97 5.51 13.79; Si45 3.84 2.24 13.84; Si46 3.85 4.42 14.74; Si72 3.79 4.65 17.97; I73 3.67 5.84 20.18; I74 1.81 3.24 18.06; I75 5.94 3.52 18.10; O76 3.67 6.22 17.12; H77 3.53 5.89 16.14; H78 3.09 6.95 17.44", "the path's end": "Si37 5.77 5.55 13.78; Si43 1.93 5.54 13.78; Si45 3.85 2.22 13.75; Si46 3.86 4.42 14.53; Si72 3.77 5.82 18.85; I73 3.53 7.18 20.86; I74 1.93 4.22 18.75; I75 5.91 4.66 18.86; O76 3.80 6.75 17.52; H77 3.86 4.37 16.01; H78 2.98 7.12 17.18"}, "notes_on_the_results": {"doubts": ["Another proposed path, which might be lower, came to nothing in DFT. It reacted in another way first."]}, "run_times": ["relaxations with the learned potential PET-MAD and D3(BJ) (75 atoms): 30 s on 8 vCPUs (AMD EPYC).", "search for the step's paths with the learned potential PET-MAD and D3(BJ) (78 atoms): 1,805 s on 16 vCPUs (AMD EPYC).", "starts for a second search with the learned potential PET-MAD and D3(BJ) (78 atoms): 158 s on 8 vCPUs (AMD EPYC).", "searches for saddles and their ends with a learned potential, and not DFT (78 atoms): 39 s on one shared H100.", "single points on a second search's paths with the learned potential PET-MAD and D3(BJ) (78 atoms): 109 s on 4 vCPUs (AMD EPYC).", "search for the lowest product with the learned potential PET-MAD and D3(BJ) (78 atoms): 156 s on 16 vCPUs (AMD EPYC).", "first guesses at the step's saddles with the learned potential PET-MAD and D3(BJ) (78 atoms): 124 s on 16 vCPUs (Intel Xeon).", "relaxations with a learned potential, and not DFT (72 atoms): 4 s on one shared H100.", "checks of the proposed structures with the learned potential PET-MAD and D3(BJ) (78 atoms): 27 s on 8 vCPUs (Intel Xeon).", "single points of a molecule or a capped cluster in HSE06-D3(BJ), ωB97M-V, r²SCAN+rVV10, in a triple-zeta basis, in PySCF, 4 runs (17 to 20 atoms): 229 to 254 s each on 16 vCPUs (AMD EPYC, Intel Xeon).", "single points of a molecule or a capped cluster in HSE06-D3(BJ), ωB97M-V, r²SCAN+rVV10, in a triple-zeta basis, in PySCF, 3 runs (3 to 14 atoms): 12 to 240 s each on 8 vCPUs (AMD EPYC)."]}